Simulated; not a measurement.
{"formula": "Sc2Mg2Ag3", "space_group": "R-3m", "property": "orbital make-up of the electronic states", "method": {"name": "r²SCAN, with Löwdin's projections of the states", "program": "our DFT code", "known_error": "In our tests on 61 crystals, our DFT code and VASP agreed within 0.05 eV on a centre and 1 point on a share nine times in ten, but another choice of orbitals often changes a share by 10 to 60% of itself, and typically moves a centre by 0.1 eV, or by 0.3 for an early metal's d and 0.7 for a metal's p."}, "notes": ["Our DFT code projects the states on free atoms' orbitals, made orthogonal by Löwdin's method, and our own script averages over energy, so counts and shares are approximate.", "A shell's centre is the mean energy of the middle 80% of its filled states, over all its element's atoms, and its marks are the means around their 10% and 90% points. Its count includes its share of the bonds, so a formally empty shell has one too.", "Energies are from the Fermi level, and states are counted down to −12 eV, or −17 for Sc 3d. A shell may have gaps between its marks, so its centre is a mean and needn't be a level. Weight in a distant band can pull a mark far out, and the centre too.", "Densities of states are of both spins, and are converged to about 5%, except beside narrow peaks and in dips. Those at the Fermi level are averaged over about 0.1 eV, so beside a steep edge they take in its tail.", "The rest of the states lies in shells that aren't named, such as most elements' outer s, or in no orbital, as between the atoms. Most metals' empty p shells aren't projected on, so their neighbours' counts and shares take in part of that weight.", "The d shell of Sc is wide enough to take in part of the neighbours' states, so its weight in the filled states and at the Fermi level can be too high."], "values": {"filled_shells": {"Sc 3d": {"electrons_per_atom": 2.0, "centre_eV": -1.73, "lower_mark_eV": -5.6, "upper_mark_eV": -0.2}, "Ag 4d": {"electrons_per_atom": 9.8, "centre_eV": -5.54, "lower_mark_eV": -6.0, "upper_mark_eV": -4.8}}, "states_at_the_fermi_level_per_eV_per_atom": 0.49, "mean_states_per_eV_per_atom_in_ranges_from_the_fermi_level": {"−1.5 to 0 eV": 0.48, "−0.3 to 0 eV": 0.44, "0 to 0.3 eV": 0.58, "0 to 1.5 eV": 0.73}, "shares_at_the_fermi_level_percent": {"Sc 3d": 57, "Ag 4d": 4, "the rest": 39}, "states_at_the_fermi_level_per_eV_per_atom_of_its_element": {"Sc 3d": 0.99, "Ag 4d": 0.047}}, "structure": {"cell": {"a": 4.826, "c": 21.363}, "sites": [["Sc", "6c", 0, 0, 0.3893], ["Mg", "6c", 0, 0, 0.1316], ["Ag", "3a", 0, 0, 0], ["Ag", "6c", 0, 0, 0.2573]], "relaxed_in": "r²SCAN", "starting_structure": "a calculated one from the Alexandria database"}, "ground_state": {"method": "r²SCAN", "program": "our DFT code", "energy_above_hull_meV_per_atom": 68, "magnetic_order": "none"}, "notes_on_the_results": {"notes": ["Within 1.5 eV of the Fermi level the density of states, per eV and atom and averaged over about 0.1 eV, is highest (1.27) at the upper end of that range. Within 1.5 eV of the Fermi level it is lowest (0.37) at the lower end of that range."]}, "run_times": {"this_property": ["Our DFT code, r²SCAN single point with density of states (7 atoms, 9×9×9 k-mesh, 16×16×16 k-mesh for the density of states): 28 s on 16 vCPUs (Intel Xeon)."]}}